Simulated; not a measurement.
{"formula": "Zn2TeF8", "space_group": "C2/m", "property": "band gap under pressure", "method": {"name": "r²SCAN, from cells of slightly less and more volume with the shape and atoms relaxed, at 0 K", "program": "dft", "known_error": "In our tests of r²SCAN on nine mostly stiff crystals without moments, the gap's dE/d ln V was on average 1.0 eV from the measured one and its dE/dP 7 meV per GPa, though a soft crystal's error per GPa can be many times that."}, "notes": ["The slopes leave out spin–orbit coupling, which can change them.", "The remaining notes are on the crystal's structure and ground state.", "The gap of a halide in r²SCAN is typically 25 to 35% too narrow, by our tests."], "caution": "Some of these results are doubtful; see the notes after them.", "structure": {"cell": {"a": 9.653, "b": 7.119, "c": 4.197, "beta": 91.54}, "sites": [["Zn", "4i", 0.3835, 0, 0.7388], ["Te", "2a", 0, 0, 0], ["F", "4i", 0.1802, 0, 0.739], ["F", "4i", 0.4073, 0, 0.2459], ["F", "8j", 0.1016, 0.215, 0.2476]], "relaxed_in": "r²SCAN", "starting_structure": "a calculated one from the Alexandria database"}, "values": {"gap_slope_with_pressure_meV_per_GPa": 10.3, "gap_slope_with_log_volume_eV": -0.7, "least_direct_gap_slope_with_log_volume_eV": -0.31, "hydrostatic_bulk_modulus_GPa": 68.1}, "ground_state": {"method": "r²SCAN", "program": "dft", "energy_above_hull_meV_per_atom": 130, "band_gap_eV": 2.91, "band_gap_with_spin_orbit_eV": 2.84, "magnetic_order": "none"}, "notes_on_the_results": {"notes": ["With 2% less and more volume (steps of 0.02 in ln V), and the shape and atoms relaxed, the pressure changes by +1.43 and −1.30 GPa, which is a bulk modulus of 68.1 GPa. Each 1% of volume changes a by 0.41%, b by 0.20% and c by 0.37%, and the angles too.", "The r²SCAN gap changes by +14 meV when squeezed and by −14 meV when stretched, so dE/d ln V is −0.70 eV and dE/dP is 10.3 meV per GPa.", "The least direct gap changes by +6 meV when squeezed and by −7 meV when stretched, so its dE/d ln V is −0.31 eV and its dE/dP is 4.6 meV per GPa.", "A slope of under 1 eV in the volume is within the method's error, so even its sign is unsure."]}, "run_times": {"this_property": ["r²SCAN relaxation in a fixed cell, 9 runs (11 atoms, 288 k-points): from 6 s (2 steps) to 23 s (4 steps) on 16 vCPUs, summing to 1.9 min.", "r²SCAN single point with band energies, 3 runs (11 atoms, 72 k-points): from 15 s (bands at 44 k-points) to 18 s (bands at 64 k-points) on 4 vCPUs (Intel Xeon), summing to 50 s.", "Together these used 34 vCPU-minutes."]}}